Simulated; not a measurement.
{"formula": "NiMn2O8", "space_group": "P-3", "property": "band gap and magnetic moments under pressure", "method": {"name": "r²SCAN+U+rVV10 (U = 2.4 eV on Ni and 1.7 eV on Mn), from cells of slightly less and more volume with the shape and atoms relaxed, at 0 K", "program": "dft", "known_error": "In our tests of r²SCAN on nine mostly stiff crystals without moments, the gap's dE/d ln V was on average 1.0 eV from the measured one and its dE/dP 7 meV per GPa, though a soft crystal's error per GPa can be many times that, and those tests say nothing of a magnet's slopes."}, "notes": ["Its molecules, chains or layers are only weakly bound to one another, so the modulus, and any slope per GPa, is rough.", "The remaining notes are on the crystal's structure and ground state.", "In our tests on oxides of divalent Mn or Ni, the gap in r²SCAN with a U was mostly too narrow, by up to 1.8 eV.", "r²SCAN+U+rVV10 can choose the wrong magnetic order, or give one to a crystal that really has none."], "caution": "The crystal's structure or ground state is in some doubt; see the notes after the results.", "structure": {"cell": {"a": 4.933, "c": 6.793}, "sites": [["Ni", "1a", 0, 0, 0], ["Mn", "2d", "1/3", "2/3", 0.2518], ["O", "2d", "1/3", "2/3", 0.482], ["O", "6g", 0.0417, 0.3446, 0.1724]], "relaxed_in": "r²SCAN+U+rVV10 (U = 2.4 eV on Ni and 1.7 eV on Mn)", "starting_structure": "a guess, made by putting other elements into another crystal's structure, and relaxing or resizing it with learned potentials"}, "values": {"gap_slope_with_pressure_meV_per_GPa": -95.8, "gap_slope_with_log_volume_eV": 2.49, "least_direct_gap_slope_with_log_volume_eV": 2.04, "log_moment_slope_with_log_volume": -0.14, "hydrostatic_bulk_modulus_GPa": 26.0}, "ground_state": {"method": "r²SCAN+U+rVV10", "program": "dft", "energy_above_hull_meV_per_atom": 381, "band_gap_eV": 1.36, "magnetic_order": "ferromagnetic", "kind_of_order_is_decided_in_this_method": false}, "notes_on_the_results": {"notes": ["With 2% less and more volume (steps of 0.02 in ln V), and the shape and atoms relaxed, in the same magnetic order, the pressure changes by +0.57 and −0.47 GPa, which is a bulk modulus of 26.0 GPa. Each 1% of volume changes a by 0.31% and c by 0.38%.", "The r²SCAN+U+rVV10 gap changes by −51 meV when squeezed and by +49 meV when stretched, so dE/d ln V is 2.49 eV and dE/dP is −95.8 meV per GPa.", "The least direct gap changes by −41 meV when squeezed and by +40 meV when stretched, so its dE/d ln V is 2.04 eV and its dE/dP is −78.4 meV per GPa.", "The integral of the spin density's size, which is 0.21 μB per atom, changes by +0.30% when squeezed and by −0.25% when stretched, so d ln m/d ln V is −0.14. The net moment doesn't change.", "The remaining notes are on the crystal's structure and ground state.", "The magnetic order is undecided, since the lowest states are too close to rank with confidence.", "The gap depends on the order: in r²SCAN+U+rVV10 and on the same k-points, another state, with opposed spins and no net moment, has a gap that is 0.10 eV wider."]}, "run_times": {"this_property": ["r²SCAN+U+rVV10 relaxation in a fixed cell, 7 runs (11 atoms, 288 k-points, spin-polarised): from 10 s (1 step) to 24 s (5 steps) on 16 vCPUs (AMD EPYC), summing to 1.9 min.", "r²SCAN+U+rVV10 single point with band energies, 3 runs (11 atoms, 288 k-points, spin-polarised): from 9 s (bands at 33 k-points) to 13 s (bands at 51 k-points) on 16 vCPUs (AMD EPYC), summing to 32 s.", "Together these used 39 vCPU-minutes."]}}